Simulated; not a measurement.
{"formula": "K5AuP2", "space_group": "P6_3/mmc", "property": "phonon spectrum", "method": {"name": "harmonic phonons by finite displacements in r²SCAN+rVV10", "program": "Our DFT code for the forces and phonopy 4.13 for the interpolation, with our own scripts for the force constants and sums", "known_error": "In our tests of r²SCAN, 11 of 136 crystals with a measured structure had an imaginary mode, and in 7 crystals whose lowest mode was at 20i to 73i cm⁻¹, VASP's lay within 9 cm⁻¹ of it."}, "notes": ["The LO–TO splitting is from Born charges and ε∞ found by perturbation theory in our DFT code with r²SCAN.", "The zone's boundary is listed only where a wave doubles the cell.", "A negative frequency is an imaginary one.", "The values leave out spin–orbit coupling."], "caution": "Some of these results are doubtful; see the notes after them.", "structure": {"cell": {"a": 5.597, "c": 18.645}, "sites": [["K", "2c", "1/3", "2/3", 0.25], ["K", "4e", 0, 0, 0.1466], ["K", "4f", "1/3", "2/3", 0.049], ["Au", "2d", "1/3", "2/3", 0.75], ["P", "4f", "1/3", "2/3", 0.6221]], "relaxed_in": "r²SCAN+rVV10", "starting_structure": "a measured one from the Crystallography Open Database"}, "values": {"has_imaginary_modes": true, "most_imaginary_frequency_cm-1": -14, "most_imaginary_at": "K", "highest_frequency_cm-1": 326, "optical_frequencies_at_gamma_cm-1": [-8, -8, 24, 24, 42, 44, 46, 46, 56, 56, 58, 70, 74, 74, 82, 94, 95, 103, 103, 105, 105, 112, 112, 113, 113, 126, 126, 128, 128, 128, 128, 131, 135, 169, 169, 170, 170, 183, 183, 183, 183, 287, 319, 321, 326], "frequencies_at_zone_boundary_cm-1": {"A": [-4, -4, -4, -4, 33, 33, 33, 33, 35, 35, 54, 54, 67, 67, 67, 67, 77, 77, 95, 95, 104, 104, 104, 104, 113, 113, 113, 113, 128, 128, 128, 128, 128, 128, 134, 134, 169, 169, 169, 169, 183, 183, 183, 183, 320, 320, 325, 325], "M": [22, 28, 37, 39, 40, 47, 51, 57, 60, 60, 69, 69, 69, 70, 74, 74, 77, 78, 83, 87, 104, 105, 110, 110, 113, 115, 122, 122, 129, 132, 134, 135, 139, 147, 150, 151, 163, 165, 169, 170, 180, 182, 182, 182, 288, 297, 314, 315], "L": [31, 31, 39, 39, 43, 43, 50, 50, 60, 60, 69, 69, 69, 69, 74, 74, 78, 78, 85, 85, 104, 104, 110, 110, 113, 113, 123, 123, 131, 131, 134, 134, 141, 141, 151, 151, 165, 165, 170, 170, 181, 181, 182, 182, 292, 292, 314, 314]}, "dispersion_cm-1": {"(ζ, 0, 0)": {"ζ = 0": [-8, -8, 0, 0, 0, 24, 24, 42, 44, 46, 46, 56, 58, 58, 70, 74, 74, 82, 94, 95, 103, 103, 105, 106, 113, 113, 113, 113, 125, 126, 128, 128, 128, 131, 135, 139, 169, 169, 170, 170, 183, 183, 183, 210, 287, 319, 321, 326], "ζ = 1/4*": [14, 29, 32, 34, 38, 40, 42, 49, 49, 58, 59, 60, 64, 67, 75, 79, 84, 86, 89, 94, 94, 98, 101, 103, 110, 113, 116, 117, 127, 129, 131, 132, 133, 135, 137, 139, 169, 170, 170, 172, 182, 183, 185, 201, 287, 307, 317, 318], "ζ = 1/2": [22, 28, 37, 39, 40, 47, 51, 57, 60, 60, 69, 69, 69, 70, 74, 74, 77, 78, 83, 87, 104, 105, 110, 110, 113, 115, 122, 122, 129, 132, 134, 135, 139, 147, 150, 151, 163, 165, 169, 170, 180, 182, 182, 182, 288, 297, 314, 315]}, "(ζ, ζ, 0)": {"ζ = 0": [-8, -8, 0, 0, 0, 24, 24, 42, 44, 46, 46, 56, 58, 58, 70, 74, 74, 82, 94, 95, 103, 103, 105, 106, 113, 113, 113, 113, 125, 126, 128, 128, 128, 131, 135, 139, 169, 169, 170, 170, 183, 183, 183, 210, 287, 319, 321, 326], "ζ = 7/24*": [-14, 3, 37, 39, 42, 42, 46, 51, 61, 61, 65, 73, 76, 78, 78, 79, 83, 90, 96, 98, 100, 104, 108, 111, 123, 123, 124, 126, 128, 129, 132, 132, 135, 140, 153, 154, 154, 156, 172, 173, 174, 174, 185, 186, 289, 294, 314, 314], "ζ = 1/3": [-14, -14, 37, 41, 42, 44, 44, 51, 62, 62, 65, 76, 77, 77, 78, 78, 83, 91, 100, 100, 105, 105, 112, 112, 124, 125, 127, 127, 127, 127, 127, 131, 138, 138, 153, 154, 156, 156, 172, 172, 173, 174, 184, 184, 291, 291, 313, 313], "ζ = 1/2": [22, 28, 37, 39, 40, 47, 51, 57, 60, 60, 69, 69, 69, 70, 74, 74, 77, 78, 83, 87, 104, 105, 110, 110, 113, 115, 122, 122, 129, 132, 134, 135, 139, 147, 150, 151, 163, 165, 169, 170, 180, 182, 182, 182, 288, 297, 314, 315]}, "(0, 0, ζ)": {"ζ = 0": [-8, -8, 0, 0, 0, 24, 24, 42, 46, 46, 56, 56, 58, 59, 74, 74, 75, 82, 94, 95, 103, 103, 105, 105, 113, 113, 113, 113, 125, 126, 128, 128, 128, 128, 131, 140, 169, 169, 170, 170, 183, 183, 183, 183, 319, 321, 324, 326], "ζ = 1/4*": [-7, -7, -2, -2, 19, 27, 27, 41, 41, 42, 56, 57, 61, 61, 72, 72, 75, 80, 94, 95, 103, 103, 105, 105, 113, 113, 113, 113, 127, 128, 128, 128, 128, 128, 131, 139, 169, 169, 170, 170, 183, 183, 183, 183, 319, 321, 324, 325], "ζ = 1/2": [-4, -4, -4, -4, 33, 33, 33, 33, 35, 35, 54, 54, 67, 67, 67, 67, 77, 77, 95, 95, 104, 104, 104, 104, 113, 113, 113, 113, 128, 128, 128, 128, 128, 128, 134, 134, 169, 169, 169, 169, 183, 183, 183, 183, 320, 320, 325, 325]}}, "density_of_states": {"bin_width_cm-1": 20, "percent_of_modes": [2, 9, 10, 12, 10, 13, 16, 4, 9, 7, 0, 0, 0, 0, 3, 5, 0], "percent_imaginary": 0.2}, "mean_frequency_cm-1": null, "zero_point_energy_meV_per_atom": null, "vibrational_entropy_J_per_K_mol_atoms": null, "isochoric_heat_capacity_J_per_K_mol_atoms": null}, "ground_state": {"method": "r²SCAN+rVV10", "program": "our DFT code", "energy_above_hull_meV_per_atom": 0, "magnetic_order": "none"}, "notes_on_the_results": {"notes": ["The force constants are from frozen waves at 4 distinct wavevectors, on a superlattice that is at least 11 Å across. One more wave was calculated, where the interpolation was imaginary.", "There are imaginary modes at 3 of the 5 wavevectors that were calculated. The lowest calculated mode is 14i cm⁻¹ at K. It has 75% of its kinetic energy on K, 13% on Au and 12% on P, and moves the atoms mostly along c. K moves furthest. So the crystal would probably distort at 0 K, unless zero-point motion prevents it. Heat can make such a structure stable, which harmonic phonons can't show.", "The optical frequencies at Γ are without the shift of the longitudinal modes, which takes none above the highest.", "The sums over the modes don't count as values, since they need every mode to be real. With every imaginary mode, which is 0.2% of all, taken as a real one of the same size, the sums over the zone give a mean frequency of 120 cm⁻¹, a zero-point energy of 22.3 meV per atom, and at 298 K an entropy of 43.9 and a heat capacity of 24.0 J/(K·mol of atoms). The lowest gap in the spectrum runs from 210 to 287 cm⁻¹.", "The dispersion's lines are in the reciprocal axes of the conventional cell, and run from Γ up to the wave that doubles the primitive cell. A point with * is interpolated, which is least sure for the lowest branches, and can make a real mode imaginary. At ζ = 0 the longitudinal modes have their shift for that direction. Here the interpolation may well make the lowest modes too soft.", "The remaining notes are on the crystal's structure and ground state.", "At its size, the gap in r²SCAN+rVV10 is typically 20 to 40% too narrow, by our tests, and can be under half the real one."]}, "run_times": {"this_property": ["Our DFT code, r²SCAN+rVV10 single point, 38 runs: from 10 s (16 atoms, 225 k-points) to 2.6 min (48 atoms, 75 k-points) on 16 vCPUs (AMD EPYC), summing to 56 min.", "Our DFT code, r²SCAN DFPT permittivity and Born charges with their ground state (16 atoms, 72 k-points, further k-points of its own for the field's response): 51 s on 16 vCPUs (AMD EPYC).", "phonopy, phonon spectrum and thermal properties from given force constants (16 atoms): 2 s on 4 vCPUs (AMD EPYC).", "phonopy, phonon density of states from given force constants (16 atoms): 2 s on 4 vCPUs (AMD EPYC).", "phonopy, phonon dispersion from given force constants (16 atoms): 2 s on 4 vCPUs (AMD EPYC).", "Together these used 15 vCPU-hours."]}}